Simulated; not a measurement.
{"formula": "VNi4Ir", "space_group": "C2/m", "property": "electric field gradients and quadrupole couplings", "method": {"name": "r²SCAN", "program": "our DFT code", "known_error": "These runs use our DFT code's usual PAW data, as the ground state did."}, "notes": ["The gradients are for atoms at rest. Vzz is the tensor's principal value of largest size. A coupling is the size of eQVzz/h, for the isotope's tabulated quadrupole moment Q (Stone, IAEA, INDC(NDS)-0833, 2021). A site's number counts its element's sites in the structure's order.", "Spin–orbit coupling is left out, which can move the gradients at and beside Ir. In our tests it moved some heavy elements' by next to nothing, and Bi's in Bi₂Se₃ by over half.", "The gradients are those of the magnetic state, whose order, uneven filling of the orbitals or slight distortion can give a site a gradient or an asymmetry that the structure's symmetry forbids. Where it makes a site's atoms differ, the largest is given. An NQR line leaves out the hyperfine field of that order, which would split it."], "caution": "Some of these results are doubtful; see the notes after them.", "structure": {"cell": {"a": 4.427, "b": 7.523, "c": 4.391, "beta": 110.02}, "sites": [["V", "2a", 0, 0, 0], ["Ni", "4g", 0, 0.3321, 0], ["Ni", "4h", 0, 0.1668, 0.5], ["Ir", "2d", 0, 0.5, 0.5]], "relaxed_in": "r²SCAN", "starting_structure": "a calculated one from the Alexandria database"}, "values": {"sites": {"V": {"Vzz_1e21_V_per_m2": -1.13, "asymmetry": 0.22, "isotope": "51V", "quadrupole_coupling_size_MHz": 1.42, "highest_NQR_line_MHz": 0.303}, "Ni1": {"Vzz_1e21_V_per_m2": 3.12, "asymmetry": 0.31, "isotope": "61Ni", "quadrupole_coupling_size_MHz": 12.2, "highest_NQR_line_MHz": 6.2}, "Ni2": {"Vzz_1e21_V_per_m2": 2.01, "asymmetry": 0.84, "isotope": "61Ni", "quadrupole_coupling_size_MHz": 7.89, "highest_NQR_line_MHz": 4.38}, "Ir": {"Vzz_1e21_V_per_m2": 8.59, "asymmetry": 0.59, "Vzz_axis": "towards a neighbouring V", "isotope": "191Ir", "quadrupole_coupling_size_MHz": 169, "highest_NQR_line_MHz": 89.5}}}, "ground_state": {"method": "r²SCAN", "program": "our DFT code", "energy_above_hull_meV_per_atom": 60, "magnetic_order": "ferrimagnetic", "kind_of_order_is_decided_in_this_method": false}, "notes_on_the_results": {"notes": ["By Löwdin's projections in our DFT code, Ir's d orbitals hold 8.02 electrons, and dxy + dx²−y² − (dxz + dyz)/2 − dz² is −0.01, with z along the axis of Vzz. These counts move charge from anions to cations, so they compare only between sites with like neighbours, and to about 0.03 electron. A positive imbalance makes Vzz more positive, but uneven p orbitals, which aren't counted, often outweigh it.", "The gradient at Ir is less sure than the known error says.", "The gradient at Ni1 and Ni2 is less sure than the known error says. In our repeats of gradients over 0.3 × 10²¹ V/m² that passed our other checks, our DFT code's and VASP's sizes differed by over a quarter at 17 of 48 sites of Ni, against 4% of the sites of most other elements.", "At V, Ni1 and Ni2, a coarser mesh of k-points may change the gradient by up to a quarter, or by 0.04 × 10²¹ V/m² where it is small.", "Where the asymmetry is near 1, Vzz's sign and axis say little.", "The remaining notes are on the crystal's structure and ground state.", "The magnetic order is undecided, since the lowest states are too close to rank with confidence. DFT often gives a metal weak moments that the real one lacks, so this one's may not be real.", "Spin–orbit coupling takes the ground state's largest spin moment from 0.44 to 0.25 μB."]}, "run_times": {"this_property": ["Our DFT code, r²SCAN single point with electric field gradients (6 atoms, 6,144 k-points, spin-polarised): 4.0 min on 16 vCPUs (Intel Xeon).", "Our DFT code, r²SCAN single point with electric field gradients on a coarser k-mesh as a check (6 atoms, 2,592 k-points, spin-polarised): 2.2 min on 16 vCPUs (Intel Xeon).", "Our DFT code, r²SCAN single point (6 atoms, 1,452 k-points, spin-polarised): 58 s on 16 vCPUs (AMD EPYC).", "Together these used 1.9 vCPU-hours."]}}